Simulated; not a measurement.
{"material": "amorphous Nb₀.₉Ti₀.₁O₂.₄₅ on SiGe", "family": "amorphous insulators on silicon, germanium and other cubic channels", "design": {"channel": "SiGe", "host": "Nb", "guest": "Ti", "share": 0.1, "nitrogen": 0}, "what": "one periodic stack of amorphous Nb₀.₉Ti₀.₁O₂.₄₅ and SiGe(001), with two interfaces", "formula": "Nb30Ti3Ge44O97Si44", "method": "A stack is periodic, with two abrupt interfaces on SiGe(001), and has no native oxide, interlayer, hydrogen or fixed charge. The insulator has just enough extra anions to take the electrons of the faces' cut bonds. The channel is an unstrained, ordered cell of eight atoms, and not a random alloy. The insulator was melted and quenched between the faces by the learned potential PET-MAD, with every mass set to 25 u, under restraints that keep the channel whole, its back bonds free of anions, the anions apart and the film unpolarised. Then r²SCAN relaxed it for up to about eight steps at one k-point, with the channel's inner planes held, and lined up the two sides by the potentials at their atoms. The insulator's edges are medians over 6 cells of the glass alone, which PET-MAD quenched and r²SCAN relaxed. They are from PBE0 with 1/ε∞ of exact exchange, in one snapshot of PET-MAD's zero-point and 300 K vibrations. The channel's edges are HSE06's at r²SCAN's lattice, with the valence edge raised as spin–orbit coupling raises r²SCAN's. The code is our DFT code, but for the channel's lattice and spin–orbit shift and the glass's ε∞, which are VASP's.", "check_against_measurements": {"summary": "This method failed its check, against internal photoemission from one group on 12 channels and photoemission from seven groups on silicon. Between channels, a change in the insulator's conduction edge over the channel's valence edge was 0.68 eV off (root mean square), where 0.5 was allowed and predicting no change gives 0.70. A change of insulator was 0.69 eV off for electrons, against 0.64, and 0.87 for holes, against 0.92. Without silica, both were about twice as far off as predicting no change. Against internal photoemission, the conduction edges of insulators other than silica lay 0.5 eV too low on silicon, on average, and 0.5 eV too high on germanium. Barriers for holes were 0.7 eV too high on average, and Al₂O₃'s and HfO₂'s on silicon 0.9 to 2.3 eV too high. Nine of the alloy channels weren't compared, SiGe among them. The channel's gap, which the barrier for electrons subtracts, is unchecked, as are the density, the permittivity and the bonds.", "properties": {}}, "caveats": ["The potential feels no long-range field, and it sets where the ions near the interface end up, and so the interface's dipole. Melting eight pairs again in r²SCAN moved their mean barriers by up to 0.7 eV, and the standard errors leave that out.", "A stack has a gap if r²SCAN gives it over 0.3 eV at its one k-point. The others are averaged in, and the mean is unsound if they are the majority.", "By our own rule, a cell is partly crystallised if its cations' strongest Bragg peak is over half a perfect crystal's. Glassy ones have 0.15 to 0.4 of it, and some lie between.", "The hybrid's gaps of these glasses can miss those of real films by about 2 eV either way. Silica's is 9.9 eV against a measured 8.9 (Afanas'ev and Stesmans, 2000)."], "this_stack": {"electron_barrier_ev": 0.753, "hole_barrier_ev": 3.772, "r2scan_gap_at_one_k_point_ev": 0.438}, "mean_of_all_stacks": {"electron_barrier_ev": 0.386, "hole_barrier_ev": 4.137, "percent_with_a_gap": 60.0}, "partly_crystallised": false, "strongest_bragg_peak_of_the_cations": 0.262, "mean_atom_of_the_channel_faces": {"bonds_to_insulator_anions": 2.188, "bonds_to_insulator_cations": 0.0, "bonds_along_the_face": 0.0, "share_with_under_four_bonds": 0.0}, "largest_force_left_ev_angstrom": 0.527, "quench_ps": 14.1, "structure_from_learned_potential": {"lattice_angstrom": [[11.106, 0.0, 0.0], [0.0, 11.106, 0.0], [0.0, 0.0, 34.856]], "sites_fractional": [["Si", 0.9872, 0.9558, 0.4084], ["Ge", 0.2634, 0.2659, 0.3954], ["Si", 0.0388, 0.5227, 0.4012], ["Ge", 0.2336, 0.7378, 0.3998], ["Si", 0.5275, 0.0248, 0.4001], ["Ge", 0.7203, 0.2413, 0.3982], ["Si", 0.4603, 0.4737, 0.3973], ["Ge", 0.7597, 0.7737, 0.3989], ["Si", 0.1231, 0.3821, 0.3582], ["Ge", 0.3816, 0.1205, 0.3595], ["Si", 0.1126, 0.8709, 0.3608], ["Ge", 0.3754, 0.6266, 0.3591], ["Si", 0.6087, 0.3803, 0.3595], ["Ge", 0.871, 0.1453, 0.3576], ["Si", 0.6192, 0.8808, 0.3589], ["Ge", 0.8818, 0.6215, 0.3635], ["Si", 0.0059, 0.2564, 0.3181], ["Ge", 0.2434, 0.9977, 0.3211], ["Si", 0.9994, 0.7455, 0.3197], ["Ge", 0.2482, 0.5037, 0.318], ["Si", 0.5011, 0.248, 0.3186], ["Ge", 0.7489, 0.0017, 0.3191], ["Si", 0.5026, 0.7504, 0.3196], ["Ge", 0.7468, 0.5014, 0.3216], ["Si", 0.1223, 0.125, 0.2788], ["Ge", 0.3778, 0.375, 0.2788], ["Si", 0.1223, 0.625, 0.2788], ["Ge", 0.3778, 0.875, 0.2788], ["Si", 0.6223, 0.125, 0.2788], ["Ge", 0.8778, 0.375, 0.2788], ["Si", 0.6223, 0.625, 0.2788], ["Ge", 0.8778, 0.875, 0.2788], ["Si", 0.0027, 0.0, 0.239], ["Ge", 0.2472, 0.25, 0.239], ["Si", 0.0027, 0.5, 0.239], ["Ge", 0.2472, 0.75, 0.239], ["Si", 0.5027, 0.0, 0.239], ["Ge", 0.7472, 0.25, 0.239], ["Si", 0.5027, 0.5, 0.239], ["Ge", 0.7472, 0.75, 0.239], ["Si", 0.1223, 0.375, 0.1991], ["Ge", 0.3778, 0.125, 0.1991], ["Si", 0.1223, 0.875, 0.1991], ["Ge", 0.3778, 0.625, 0.1991], ["Si", 0.6223, 0.375, 0.1991], ["Ge", 0.8778, 0.125, 0.1991], ["Si", 0.6223, 0.875, 0.1991], ["Ge", 0.8778, 0.625, 0.1991], ["Si", 0.0027, 0.25, 0.1593], ["Ge", 0.2472, 0.0, 0.1593], ["Si", 0.0027, 0.75, 0.1593], ["Ge", 0.2472, 0.5, 0.1593], ["Si", 0.5027, 0.25, 0.1593], ["Ge", 0.7472, 0.0, 0.1593], ["Si", 0.5027, 0.75, 0.1593], ["Ge", 0.7472, 0.5, 0.1593], ["Si", 0.1223, 0.125, 0.1195], ["Ge", 0.3778, 0.375, 0.1195], ["Si", 0.1223, 0.625, 0.1195], ["Ge", 0.3778, 0.875, 0.1195], ["Si", 0.6223, 0.125, 0.1195], ["Ge", 0.8778, 0.375, 0.1195], ["Si", 0.6223, 0.625, 0.1195], ["Ge", 0.8778, 0.875, 0.1195], ["Si", 0.0001, 0.0007, 0.079], ["Ge", 0.2579, 0.2442, 0.0815], ["Si", 0.0065, 0.4985, 0.0799], ["Ge", 0.2485, 0.7495, 0.0817], ["Si", 0.5054, 0.995, 0.0798], ["Ge", 0.7442, 0.251, 0.0797], ["Si", 0.4981, 0.5032, 0.0798], ["Ge", 0.7498, 0.7519, 0.0774], ["Si", 0.1449, 0.3828, 0.0437], ["Ge", 0.4075, 0.1418, 0.042], ["Si", 0.1232, 0.8696, 0.0416], ["Ge", 0.4051, 0.6608, 0.0432], ["Si", 0.604, 0.3637, 0.0407], ["Ge", 0.8858, 0.1398, 0.0399], ["Si", 0.6199, 0.8758, 0.0354], ["Ge", 0.8887, 0.6261, 0.0393], ["Si", 0.0549, 0.2328, 0.0072], ["Ge", 0.2572, 0.0137, 0.0113], ["Si", 0.0349, 0.7274, 0.9991], ["Ge", 0.2606, 0.5402, 0.0084], ["Si", 0.5388, 0.2755, 0.9796], ["Ge", 0.726, 0.0482, 0.0009], ["Si", 0.6001, 0.7337, 0.9838], ["Ge", 0.745, 0.4905, 0.0081], ["O", 0.2605, 0.9906, 0.4959], ["Ti", 0.2569, 0.8664, 0.8301], ["O", 0.6169, 0.5426, 0.5145], ["O", 0.714, 0.8628, 0.8928], ["Nb", 0.0417, 0.0788, 0.8783], ["O", 0.4758, 0.1104, 0.7442], ["O", 0.4481, 0.7742, 0.6716], ["O", 0.8368, 0.7987, 0.7379], ["O", 0.2072, 0.2012, 0.4385], ["O", 0.7533, 0.5286, 0.4527], ["O", 0.7099, 0.7229, 0.6833], ["Nb", 0.1429, 0.5952, 0.7945], ["O", 0.7266, 0.7755, 0.9641], ["O", 0.4741, 0.9722, 0.4409], ["Nb", 0.8869, 0.7963, 0.684], ["O", 0.6234, 0.5853, 0.9883], ["O", 0.7153, 0.683, 0.5614], ["Nb", 0.8518, 0.4141, 0.467], ["O", 0.3427, 0.7644, 0.8581], ["O", 0.5583, 0.7331, 0.8325], ["O", 0.9654, 0.0955, 0.3969], ["Nb", 0.3293, 0.1204, 0.9282], ["Nb", 0.6158, 0.9622, 0.6591], ["O", 0.6668, 0.1227, 0.6529], ["O", 0.5635, 0.1309, 0.5841], ["O", 0.4049, 0.2301, 0.9614], ["O", 0.5811, 0.9233, 0.7106], ["O", 0.9931, 0.4495, 0.4401], ["O", 0.561, 0.6041, 0.628], ["O", 0.5168, 0.5477, 0.7041], ["O", 0.3519, 0.9419, 0.7936], ["O", 0.34, 0.8619, 0.5958], ["O", 0.4402, 0.2302, 0.8159], ["O", 0.1329, 0.622, 0.4175], ["O", 0.8718, 0.6966, 0.8939], ["Nb", 0.7131, 0.6906, 0.6142], ["O", 0.9487, 0.1336, 0.8355], ["O", 0.3668, 0.3755, 0.4146], ["O", 0.978, 0.6217, 0.7764], ["O", 0.9714, 0.791, 0.9627], ["O", 0.5628, 0.3866, 0.9485], ["Nb", 0.3884, 0.8907, 0.4783], ["O", 0.6319, 0.1622, 0.978], ["O", 0.0235, 0.9096, 0.7013], ["O", 0.9628, 0.9568, 0.9014], ["O", 0.6569, 0.2892, 0.8355], ["Ti", 0.9211, 0.3627, 0.9347], ["O", 0.9959, 0.1383, 0.6706], ["O", 0.8636, 0.8839, 0.4151], ["O", 0.1456, 0.1234, 0.9974], ["Nb", 0.926, 0.5512, 0.8745], ["O", 0.0621, 0.5595, 0.8435], ["O", 0.7182, 0.1334, 0.8782], ["O", 0.5108, 0.5429, 0.4355], ["Nb", 0.5659, 0.139, 0.8504], ["O", 0.3107, 0.9905, 0.9607], ["Nb", 0.6951, 0.4399, 0.8015], ["O", 0.5219, 0.3481, 0.643], ["O", 0.8537, 0.4362, 0.5224], ["O", 0.6153, 0.3435, 0.7611], ["O", 0.3064, 0.5652, 0.8137], ["O", 0.64, 0.8535, 0.6188], ["O", 0.8076, 0.9553, 0.6693], ["Ti", 0.4672, 0.5027, 0.6551], ["O", 0.8313, 0.3996, 0.8852], ["O", 0.3441, 0.3465, 0.7407], ["O", 0.357, 0.5027, 0.9681], ["Nb", 0.8279, 0.246, 0.8552], ["O", 0.4849, 0.7136, 0.9556], ["O", 0.7955, 0.2622, 0.6183], ["O", 0.9408, 0.2161, 0.9015], ["Nb", 0.4707, 0.2615, 0.7657], ["O", 0.4722, 0.7385, 0.4895], ["Nb", 0.5546, 0.7116, 0.7069], ["Nb", 0.4305, 0.013, 0.5754], ["O", 0.1402, 0.6319, 0.9887], ["O", 0.4647, 0.944, 0.5272], ["O", 0.1172, 0.4256, 0.6958], ["O", 0.3053, 0.5315, 0.6603], ["O", 0.3137, 0.1097, 0.57], ["O", 0.2882, 0.8029, 0.4435], ["O", 0.0026, 0.4977, 0.9199], ["Nb", 0.1662, 0.6038, 0.688], ["O", 0.548, 0.496, 0.8242], ["O", 0.7847, 0.5738, 0.8355], ["O", 0.0036, 0.665, 0.6888], ["O", 0.8001, 0.7953, 0.8195], ["O", 0.8659, 0.7473, 0.6319], ["O", 0.1797, 0.1566, 0.9075], ["Nb", 0.1747, 0.3361, 0.7359], ["O", 0.7097, 0.5771, 0.7647], ["O", 0.3961, 0.5317, 0.8921], ["O", 0.1662, 0.9823, 0.8548], ["O", 0.2106, 0.753, 0.6633], ["Nb", 0.4273, 0.9394, 0.7458], ["O", 0.8988, 0.0363, 0.598], ["Nb", 0.6269, 0.2618, 0.6097], ["O", 0.6298, 0.3716, 0.5682], ["Nb", 0.3184, 0.874, 0.6469], ["O", 0.8451, 0.3583, 0.8102], ["O", 0.125, 0.41, 0.7793], ["O", 0.0482, 0.1702, 0.5051], ["Nb", 0.84, 0.8591, 0.9322], ["O", 0.1513, 0.1664, 0.7312], ["O", 0.6257, 0.1225, 0.4147], ["Nb", 0.5912, 0.637, 0.4706], ["Nb", 0.7316, 0.5014, 0.5544], ["O", 0.8097, 0.4124, 0.9685], ["O", 0.4427, 0.095, 0.8895], ["O", 0.2999, 0.9442, 0.713], ["Nb", 0.1389, 0.0923, 0.4737], ["O", 0.0533, 0.9643, 0.4498], ["O", 0.6859, 0.7503, 0.4447], ["O", 0.0276, 0.2965, 0.9671], ["O", 0.5852, 0.0235, 0.8185], ["Nb", 0.8283, 0.6937, 0.779], ["Nb", 0.4343, 0.6117, 0.8455], ["Nb", 0.4911, 0.5434, 0.9377], ["O", 0.1594, 0.7608, 0.805], ["O", 0.8066, 0.9989, 0.9591], ["Nb", 0.1159, 0.0417, 0.692], ["O", 0.2063, 0.615, 0.7385], ["Nb", 0.6952, 0.7237, 0.8629], ["Nb", 0.8552, 0.1078, 0.6385], ["O", 0.7788, 0.5239, 0.606], ["O", 0.2053, 0.0092, 0.6487], ["O", 0.7847, 0.2775, 0.4451], ["O", 0.4829, 0.7709, 0.7526], ["O", 0.4561, 0.0005, 0.6414], ["O", 0.614, 0.6166, 0.8973]]}, "structure_after_r2scan": {"lattice_angstrom": [[11.106, 0.0, 0.0], [0.0, 11.106, 0.0], [0.0, 0.0, 34.856]], "sites_fractional": [["Si", 0.9897, 0.9572, 0.4046], ["Ge", 0.2683, 0.2686, 0.3905], ["Si", 0.0364, 0.5154, 0.4011], ["Ge", 0.2319, 0.7335, 0.4003], ["Si", 0.5239, 0.0184, 0.4], ["Ge", 0.7211, 0.2333, 0.3966], ["Si", 0.4665, 0.4716, 0.3952], ["Ge", 0.7656, 0.769, 0.3978], ["Si", 0.1228, 0.3815, 0.3565], ["Ge", 0.383, 0.1168, 0.3583], ["Si", 0.1178, 0.8659, 0.36], ["Ge", 0.377, 0.6269, 0.3596], ["Si", 0.6125, 0.3755, 0.3585], ["Ge", 0.8684, 0.1451, 0.3544], ["Si", 0.6188, 0.8737, 0.3599], ["Ge", 0.8825, 0.6174, 0.3634], ["Si", 0.0053, 0.2568, 0.3168], ["Ge", 0.2436, 0.9957, 0.3202], ["Si", 0.9992, 0.7434, 0.3194], ["Ge", 0.2488, 0.5051, 0.3176], ["Si", 0.5013, 0.246, 0.3178], ["Ge", 0.746, 0.9978, 0.3191], ["Si", 0.5016, 0.7498, 0.3192], ["Ge", 0.7477, 0.4999, 0.3207], ["Si", 0.1223, 0.125, 0.2788], ["Ge", 0.3778, 0.375, 0.2788], ["Si", 0.1223, 0.625, 0.2788], ["Ge", 0.3778, 0.875, 0.2788], ["Si", 0.6223, 0.125, 0.2788], ["Ge", 0.8778, 0.375, 0.2788], ["Si", 0.6223, 0.625, 0.2788], ["Ge", 0.8778, 0.875, 0.2788], ["Si", 0.0027, 0.0, 0.239], ["Ge", 0.2472, 0.25, 0.239], ["Si", 0.0027, 0.5, 0.239], ["Ge", 0.2472, 0.75, 0.239], ["Si", 0.5027, 0.0, 0.239], ["Ge", 0.7472, 0.25, 0.239], ["Si", 0.5027, 0.5, 0.239], ["Ge", 0.7472, 0.75, 0.239], ["Si", 0.1223, 0.375, 0.1991], ["Ge", 0.3778, 0.125, 0.1991], ["Si", 0.1223, 0.875, 0.1991], ["Ge", 0.3778, 0.625, 0.1991], ["Si", 0.6223, 0.375, 0.1991], ["Ge", 0.8778, 0.125, 0.1991], ["Si", 0.6223, 0.875, 0.1991], ["Ge", 0.8778, 0.625, 0.1991], ["Si", 0.0027, 0.25, 0.1593], ["Ge", 0.2472, 0.0, 0.1593], ["Si", 0.0027, 0.75, 0.1593], ["Ge", 0.2472, 0.5, 0.1593], ["Si", 0.5027, 0.25, 0.1593], ["Ge", 0.7472, 0.0, 0.1593], ["Si", 0.5027, 0.75, 0.1593], ["Ge", 0.7472, 0.5, 0.1593], ["Si", 0.1223, 0.125, 0.1195], ["Ge", 0.3778, 0.375, 0.1195], ["Si", 0.1223, 0.625, 0.1195], ["Ge", 0.3778, 0.875, 0.1195], ["Si", 0.6223, 0.125, 0.1195], ["Ge", 0.8778, 0.375, 0.1195], ["Si", 0.6223, 0.625, 0.1195], ["Ge", 0.8778, 0.875, 0.1195], ["Si", 0.999, 0.0009, 0.0788], ["Ge", 0.255, 0.2466, 0.0802], ["Si", 0.0051, 0.4991, 0.0792], ["Ge", 0.2474, 0.7501, 0.0813], ["Si", 0.5012, 0.998, 0.0788], ["Ge", 0.7445, 0.2504, 0.0796], ["Si", 0.496, 0.504, 0.0797], ["Ge", 0.7494, 0.7517, 0.0772], ["Si", 0.1407, 0.3831, 0.0411], ["Ge", 0.4022, 0.1419, 0.0387], ["Si", 0.1211, 0.8701, 0.0406], ["Ge", 0.4044, 0.6616, 0.0419], ["Si", 0.6035, 0.3642, 0.0406], ["Ge", 0.8854, 0.1388, 0.0386], ["Si", 0.6179, 0.8754, 0.0353], ["Ge", 0.887, 0.6264, 0.0375], ["Si", 0.051, 0.2321, 0.0044], ["Ge", 0.2512, 0.014, 0.0094], ["Si", 0.0332, 0.7291, 0.9978], ["Ge", 0.2564, 0.5437, 0.0076], ["Si", 0.5276, 0.2666, 0.9815], ["Ge", 0.723, 0.0471, 0.0005], ["Si", 0.597, 0.734, 0.9841], ["Ge", 0.7413, 0.4889, 0.008], ["O", 0.2601, 0.0155, 0.4895], ["Ti", 0.2204, 0.8518, 0.8237], ["O", 0.6058, 0.5245, 0.5122], ["O", 0.699, 0.8563, 0.8944], ["Nb", 0.0264, 0.0754, 0.8748], ["O", 0.4832, 0.1078, 0.7404], ["O", 0.4732, 0.7705, 0.6764], ["O", 0.8422, 0.7768, 0.7357], ["O", 0.2061, 0.1994, 0.4325], ["O", 0.7669, 0.4986, 0.4572], ["O", 0.7033, 0.7162, 0.6822], ["Nb", 0.1145, 0.5742, 0.7927], ["O", 0.7272, 0.7686, 0.9649], ["O", 0.4664, 0.9688, 0.4406], ["Nb", 0.8789, 0.7733, 0.6817], ["O", 0.618, 0.584, 0.9881], ["O", 0.704, 0.6563, 0.5587], ["Nb", 0.8664, 0.3822, 0.4697], ["O", 0.2978, 0.7507, 0.8546], ["O", 0.5264, 0.7312, 0.8415], ["O", 0.9751, 0.0941, 0.3896], ["Nb", 0.3211, 0.1127, 0.9252], ["Nb", 0.6065, 0.9175, 0.6633], ["O", 0.6479, 0.0859, 0.6469], ["O", 0.5145, 0.1114, 0.5825], ["O", 0.3986, 0.2229, 0.9572], ["O", 0.601, 0.9004, 0.7185], ["O", 0.9983, 0.4381, 0.439], ["O", 0.5477, 0.5818, 0.6248], ["O", 0.5076, 0.5414, 0.7021], ["O", 0.3333, 0.925, 0.7943], ["O", 0.3254, 0.8323, 0.6088], ["O", 0.4233, 0.2183, 0.811], ["O", 0.1303, 0.6173, 0.4156], ["O", 0.8625, 0.6981, 0.8908], ["Nb", 0.6993, 0.67, 0.6107], ["O", 0.9361, 0.1364, 0.8317], ["O", 0.3688, 0.3764, 0.4118], ["O", 0.9483, 0.597, 0.7757], ["O", 0.9702, 0.7913, 0.9607], ["O", 0.5524, 0.3816, 0.9509], ["Nb", 0.376, 0.8888, 0.4785], ["O", 0.6263, 0.1579, 0.9767], ["O", 0.0053, 0.8987, 0.6955], ["O", 0.9459, 0.9547, 0.8979], ["O", 0.6317, 0.2847, 0.8346], ["Ti", 0.9012, 0.3542, 0.9328], ["O", 0.9786, 0.1157, 0.652], ["O", 0.8632, 0.8903, 0.4099], ["O", 0.1448, 0.1258, 0.9926], ["Nb", 0.9044, 0.5463, 0.8739], ["O", 0.0384, 0.5475, 0.8424], ["O", 0.7038, 0.1082, 0.8657], ["O", 0.5278, 0.5372, 0.432], ["Nb", 0.5477, 0.1241, 0.8437], ["O", 0.3039, 0.9851, 0.9579], ["Nb", 0.6668, 0.4383, 0.8009], ["O", 0.5071, 0.33, 0.644], ["O", 0.837, 0.3991, 0.5247], ["O", 0.5926, 0.3448, 0.7581], ["O", 0.2758, 0.5451, 0.8141], ["O", 0.6234, 0.8267, 0.6172], ["O", 0.7921, 0.93, 0.6643], ["Ti", 0.4575, 0.49, 0.6552], ["O", 0.8106, 0.3936, 0.8825], ["O", 0.3163, 0.3221, 0.7352], ["O", 0.3517, 0.508, 0.9666], ["Nb", 0.8096, 0.2419, 0.851], ["O", 0.4875, 0.7155, 0.9536], ["O", 0.7646, 0.2288, 0.6092], ["O", 0.9184, 0.2092, 0.8976], ["Nb", 0.4533, 0.2543, 0.7608], ["O", 0.4863, 0.7412, 0.4801], ["Nb", 0.5797, 0.6851, 0.7207], ["Nb", 0.3962, 0.9744, 0.5821], ["O", 0.1381, 0.6345, 0.9861], ["O", 0.4209, 0.9044, 0.5319], ["O", 0.0924, 0.4031, 0.6914], ["O", 0.2908, 0.5154, 0.6574], ["O", 0.2696, 0.0582, 0.5768], ["O", 0.2729, 0.7975, 0.4465], ["O", 0.9824, 0.4899, 0.9184], ["Nb", 0.1573, 0.5788, 0.687], ["O", 0.5241, 0.5014, 0.8218], ["O", 0.7637, 0.5688, 0.8334], ["O", 0.997, 0.6452, 0.6835], ["O", 0.7655, 0.7887, 0.8173], ["O", 0.8521, 0.7207, 0.6288], ["O", 0.17, 0.1424, 0.9025], ["Nb", 0.1457, 0.3229, 0.7338], ["O", 0.6706, 0.574, 0.7596], ["O", 0.3954, 0.5322, 0.8922], ["O", 0.1313, 0.9724, 0.8462], ["O", 0.217, 0.7377, 0.6778], ["Nb", 0.4573, 0.931, 0.7566], ["O", 0.8439, 0.9953, 0.5867], ["Nb", 0.5933, 0.2298, 0.6098], ["O", 0.5994, 0.3451, 0.5677], ["Nb", 0.3295, 0.8542, 0.662], ["O", 0.8207, 0.3489, 0.8073], ["O", 0.0925, 0.3894, 0.778], ["O", 0.0245, 0.2112, 0.4903], ["Nb", 0.8339, 0.8553, 0.9321], ["O", 0.1041, 0.1575, 0.7271], ["O", 0.6233, 0.1164, 0.4125], ["Nb", 0.6028, 0.6269, 0.47], ["Nb", 0.7107, 0.4657, 0.5546], ["O", 0.7951, 0.4094, 0.9668], ["O", 0.4326, 0.0873, 0.8847], ["O", 0.3495, 0.9225, 0.7182], ["Nb", 0.1286, 0.1098, 0.4689], ["O", 0.0512, 0.9754, 0.4467], ["O", 0.7125, 0.7302, 0.4447], ["O", 0.0107, 0.2861, 0.9638], ["O", 0.5555, 0.0119, 0.807], ["Nb", 0.8033, 0.6818, 0.779], ["Nb", 0.4, 0.6066, 0.8452], ["Nb", 0.4932, 0.5407, 0.9395], ["O", 0.1335, 0.7441, 0.7944], ["O", 0.798, 0.9966, 0.9574], ["Nb", 0.0802, 0.0409, 0.6862], ["O", 0.1897, 0.5668, 0.7379], ["Nb", 0.6761, 0.7187, 0.865], ["Nb", 0.8232, 0.0741, 0.628], ["O", 0.7628, 0.4957, 0.6039], ["O", 0.2149, 0.9992, 0.6606], ["O", 0.7919, 0.2596, 0.4421], ["O", 0.4876, 0.756, 0.7604], ["O", 0.4541, 0.9806, 0.6443], ["O", 0.6267, 0.6011, 0.9007]]}, "definitions": "The barrier for holes is the channel's valence edge less the insulator's, and that for electrons is the insulator's conduction edge less the channel's. By our own rule, the glass's valence edge passes over one filled level for every 20 anions, which in oxides usually puts it 0.2 to 0.7 eV under the highest, and with nitrogen can put it further. Its conduction edge passes over up to as many empty levels that are spread over fewer than ten atoms.", "run_times": ["r²SCAN and HSE06 on the channel's crystal in our DFT code (8 atoms): 40 s on 16 vCPUs (AMD EPYC).", "melt, quench and vibrations of the glass with PET-MAD, 6 runs (100 atoms): 1,045 to 1,788 s each on 4 vCPUs (Intel Xeon).", "r²SCAN relaxation of the glass in our DFT code, 6 runs (100 atoms): 202 to 709 s each on 16 vCPUs (AMD EPYC, Intel Xeon).", "levels of the glass in our DFT code, once with HSE06 and twice with dielectric-dependent PBE0, 6 runs (100 atoms): 362 to 829 s each on 16 vCPUs (AMD EPYC, Intel Xeon).", "melt and quench of the insulator on the channel with PET-MAD, 10 runs (218 atoms): 491 to 1,138 s each on 16 vCPUs (AMD EPYC, Intel Xeon).", "r²SCAN relaxation of the stack in our DFT code, 10 runs (218 atoms): 275 to 552 s each on 16 vCPUs (AMD EPYC, Intel Xeon)."]}